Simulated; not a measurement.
{"formula": "Ti3Ni12Ga", "space_group": "P-6m2", "property": "orbital make-up of the electronic states", "method": {"name": "r²SCAN, with Löwdin's projections of the states", "program": "our DFT code", "known_error": "In our tests on 61 crystals, our DFT code and VASP agreed within 0.05 eV on a centre and 1 point on a share nine times in ten, but another choice of orbitals often changes a share by 10 to 60% of itself, and typically moves a centre by 0.1 eV, or by 0.3 for an early metal's d and 0.7 for a metal's p."}, "notes": ["Our DFT code projects the states on free atoms' orbitals, made orthogonal by Löwdin's method, and our own script averages over energy, so counts and shares are approximate.", "A shell's centre is the mean energy of the middle 80% of its filled states, over all its element's atoms, and its marks are the means around their 10% and 90% points. Its count includes its share of the bonds, so a formally empty shell has one too.", "Energies are from the Fermi level, and states are counted down to −12 eV, or −17 for Ti 3d, Ga 4s and Ga 4p. A shell may have gaps between its marks, so its centre is a mean and needn't be a level. Weight in a distant band can pull a mark far out, and the centre too.", "Densities of states are of both spins, and are converged to about 5%, except beside narrow peaks and in dips. Those at the Fermi level are averaged over about 0.1 eV, so beside a steep edge they take in its tail.", "The rest of the states lies in shells that aren't named, such as most elements' outer s, or in no orbital, as between the atoms. Most metals' empty p shells aren't projected on, so their neighbours' counts and shares take in part of that weight."], "caution": "The crystal's structure or ground state is in some doubt; see the notes after the results.", "values": {"filled_shells": {"Ti 3d": {"electrons_per_atom": 3.0, "centre_eV": -2.58, "lower_mark_eV": -4.5, "upper_mark_eV": -0.7}, "Ni 3d": {"electrons_per_atom": 8.8, "centre_eV": -1.98, "lower_mark_eV": -3.7, "upper_mark_eV": -0.6}, "Ga 4s": {"electrons_per_atom": 1.3, "centre_eV": -7.66, "lower_mark_eV": -9.4, "upper_mark_eV": -2.8}, "Ga 4p": {"electrons_per_atom": 2.7, "centre_eV": -4.29, "lower_mark_eV": -6.5, "upper_mark_eV": -1.5}}, "states_at_the_fermi_level_per_eV_per_atom": 0.52, "mean_states_per_eV_per_atom_in_ranges_from_the_fermi_level": {"−1.5 to 0 eV": 1.89, "−0.3 to 0 eV": 1.06, "0 to 0.3 eV": 0.2, "0 to 1.5 eV": 0.65}, "shares_at_the_fermi_level_percent": {"Ni 3d": 91, "Ti 3d": 3, "Ga 4p": 1, "the rest": 6}, "states_at_the_fermi_level_per_eV_per_atom_of_its_element": {"Ti 3d": 0.08, "Ni 3d": 0.63, "Ga 4s": 0.01, "Ga 4p": 0.052}}, "structure": {"cell": {"a": 5.041, "c": 8.211}, "sites": [["Ti", "1a", 0, 0, 0], ["Ti", "2h", "1/3", "2/3", 0.2463], ["Ni", "3j", 0.5063, 0.4937, 0], ["Ni", "3k", 0.1616, 0.8384, 0.5], ["Ni", "6n", 0.8335, 0.1665, 0.2504], ["Ga", "1f", "2/3", "1/3", 0.5]], "relaxed_in": "r²SCAN", "starting_structure": "a calculated one, made by putting other elements into a structure from the Materials Project or the Crystallography Open Database and relaxing it with the learned potential PET-OMat"}, "ground_state": {"method": "r²SCAN", "program": "our DFT code", "energy_above_hull_meV_per_atom": 10, "magnetic_order": "ferromagnetic", "kind_of_order_is_decided_in_this_method": false}, "notes_on_the_results": {"notes": ["Within 1.5 eV of the Fermi level the density of states, per eV and atom and averaged over about 0.1 eV, is highest (2.63) at −0.90 eV. Within 1.5 eV of the Fermi level it is lowest (0.11) at +0.20 eV.", "The remaining notes are on the crystal's structure and ground state.", "Another structure of this formula, one from Alexandria in space group P4/mmm, lies 9 meV per atom below the crystal.", "The magnetic order is undecided, since no order with opposed spins was tried. DFT often gives a metal weak moments that the real one lacks, so this one's may not be real."]}, "run_times": {"this_property": ["Our DFT code, r²SCAN single point with density of states (16 atoms, 320 k-points, 1,800-point k-mesh for the density of states, spin-polarised): 4.5 min on 16 vCPUs (Intel Xeon)."]}}